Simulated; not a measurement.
{"formula": "La4Zn5Ge6", "space_group": "Cmc2_1", "property": "electric field gradients and quadrupole couplings", "method": {"name": "r²SCAN", "program": "dft", "known_error": "In our tests on 74 crystals, 83 quadrupole couplings of various elements lay typically 10% from the measured ones, and within 25% four times in five, though small ones can be far off."}, "notes": ["The gradients are for atoms at rest. Vzz is the tensor's principal value of largest size. A coupling is the size of eQVzz/h, for the isotope's tabulated quadrupole moment Q (Stone, IAEA, INDC(NDS)-0833, 2021). A site's number counts its element's sites in the structure's order."], "caution": "Some of these results are doubtful; see the notes after them.", "structure": {"cell": {"a": 4.369, "b": 19.172, "c": 15.992}, "sites": [["La", "4a", 0, 0.0191, 0], ["La", "4a", 0, 0.0312, 0.2591], ["La", "4a", 0, 0.1714, 0.8021], ["La", "4a", 0, 0.1779, 0.4474], ["Zn", "4a", 0, 0.1514, 0.1267], ["Zn", "4a", 0, 0.296, 0.1262], ["Zn", "4a", 0, 0.3465, 0.7695], ["Zn", "4a", 0, 0.3519, 0.4812], ["Zn", "4a", 0, 0.4319, 0.1772], ["Ge", "4a", 0, 0.115, 0.6201], ["Ge", "4a", 0, 0.2164, 0.9915], ["Ge", "4a", 0, 0.2211, 0.2604], ["Ge", "4a", 0, 0.4292, 0.6284], ["Ge", "4a", 0, 0.4329, 0.8977], ["Ge", "4a", 0, 0.4404, 0.3539]], "relaxed_in": "r²SCAN", "starting_structure": "a guess, made by putting other elements into another crystal's structure, and relaxing or resizing it with learned potentials"}, "values": {"sites": {"La1": {"Vzz_1e21_V_per_m2": 3.31, "asymmetry": 1.0, "isotope": "139La", "quadrupole_coupling_size_MHz": 16.5, "highest_NQR_line_MHz": 3.15}, "La2": {"Vzz_1e21_V_per_m2": 5.85, "asymmetry": 0.1, "Vzz_axis": "at 85° to its shortest bond (to Ge)", "isotope": "139La", "quadrupole_coupling_size_MHz": 29.1, "highest_NQR_line_MHz": 6.24}, "La3": {"Vzz_1e21_V_per_m2": -4.08, "asymmetry": 0.34, "Vzz_axis": "at 51° to its shortest bond (to Ge)", "isotope": "139La", "quadrupole_coupling_size_MHz": 20.3, "highest_NQR_line_MHz": 4.31}, "La4": {"Vzz_1e21_V_per_m2": -5.05, "asymmetry": 0.43, "Vzz_axis": "at 49° to its shortest bond (to Ge)", "isotope": "139La", "quadrupole_coupling_size_MHz": 25.2, "highest_NQR_line_MHz": 5.29}, "Zn1": {"Vzz_1e21_V_per_m2": 3.81, "asymmetry": 0.16, "isotope": "67Zn", "quadrupole_coupling_size_MHz": 11.2, "highest_NQR_line_MHz": 3.35}, "Zn2": {"Vzz_1e21_V_per_m2": -2.84, "asymmetry": 0.82, "isotope": "67Zn", "quadrupole_coupling_size_MHz": 8.36, "highest_NQR_line_MHz": 2.28}, "Zn3": {"Vzz_1e21_V_per_m2": 3.9, "asymmetry": 0.04, "isotope": "67Zn", "quadrupole_coupling_size_MHz": 11.5, "highest_NQR_line_MHz": 3.45}, "Zn4": {"Vzz_1e21_V_per_m2": 4.15, "asymmetry": 0.29, "isotope": "67Zn", "quadrupole_coupling_size_MHz": 12.2, "highest_NQR_line_MHz": 3.62}, "Zn5": {"Vzz_1e21_V_per_m2": -4.05, "asymmetry": 0.71, "isotope": "67Zn", "quadrupole_coupling_size_MHz": 12.0, "highest_NQR_line_MHz": 3.32}, "Ge1": {"Vzz_1e21_V_per_m2": -10.0, "asymmetry": 0.63, "isotope": "73Ge", "quadrupole_coupling_size_MHz": 47.6, "highest_NQR_line_MHz": 7.68}, "Ge2": {"Vzz_1e21_V_per_m2": 3.68, "asymmetry": 0.48, "isotope": "73Ge", "quadrupole_coupling_size_MHz": 17.4, "highest_NQR_line_MHz": 2.85}, "Ge3": {"Vzz_1e21_V_per_m2": 2.3, "asymmetry": 0.82, "isotope": "73Ge", "quadrupole_coupling_size_MHz": 10.9, "highest_NQR_line_MHz": 1.71}, "Ge4": {"Vzz_1e21_V_per_m2": 7.4, "asymmetry": 0.04, "isotope": "73Ge", "quadrupole_coupling_size_MHz": 35.1, "highest_NQR_line_MHz": 5.84}, "Ge5": {"Vzz_1e21_V_per_m2": 9.7, "asymmetry": 0.86, "isotope": "73Ge", "quadrupole_coupling_size_MHz": 46.0, "highest_NQR_line_MHz": 7.18}, "Ge6": {"Vzz_1e21_V_per_m2": -9.85, "asymmetry": 0.28, "isotope": "73Ge", "quadrupole_coupling_size_MHz": 46.7, "highest_NQR_line_MHz": 7.73}}}, "ground_state": {"method": "r²SCAN", "program": "dft", "energy_above_hull_meV_per_atom": 9, "magnetic_order": "none"}, "notes_on_the_results": {"notes": ["At Zn1, Zn2, Zn3, Zn4, Zn5, Ge1, Ge2, Ge3, Ge4, Ge5 and Ge6, a coarser mesh of k-points may change the gradient by up to a quarter, or by 0.04 × 10²¹ V/m² where it is small.", "Where the asymmetry is near 1, Vzz's sign and axis say little."]}, "run_times": {"this_property": ["r²SCAN single point with electric field gradients, 2 runs (30 atoms): 53 s (96 k-points) and 3.0 min (180 k-points) on 16 vCPUs (Intel Xeon)."]}}